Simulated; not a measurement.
{"formula": "ZnCrP2O7", "space_group": "P-1", "property": "Bader charges", "method": {"name": "r²SCAN+U (U = 1 eV on Cr), with Bader's analysis of the density", "program": "our DFT code", "known_error": "In our tests on over 100 crystals, our DFT code's and VASP's mean charges of an element differed by 0.01 e in the median, and by about 0.3 e at most, in perchlorates, where our DFT code's match a calculation with all the electrons."}, "notes": ["Sites are numbered by element in the order of the structure's list, and are given only where an element's atoms differ by 0.05 e or more.", "A Bader charge is not an oxidation state: in a salt it's usually smaller, and in an alloy it also counts how the atoms share the space.", "Our own script averages the atoms' charges, and gives any maximum of the density on a bond between two like atoms of a non-metal or metalloid to those atoms.", "The remaining notes are on the crystal's structure and ground state.", "In our tests on oxides, the gap in r²SCAN with a U missed measured ones by 0.5 eV on average, and was about as often too wide as too narrow.", "r²SCAN+U can choose the wrong magnetic order, or give one to a crystal that really has none."], "caution": "The crystal's structure or ground state is in some doubt; see the notes after the results.", "structure": {"cell": {"a": 5.427, "b": 6.427, "c": 7.469, "alpha": 80.75, "beta": 87.35, "gamma": 71.97}, "sites": [["Zn", "2i", 0.1729, 0.3446, 0.3558], ["Cr", "2i", 0.2185, 0.8413, 0.824], ["P", "2i", 0.2787, 0.8002, 0.3826], ["P", "2i", 0.3146, 0.3144, 0.9078], ["O", "2i", 0.1068, 0.6512, 0.4296], ["O", "2i", 0.1177, 0.0426, 0.3236], ["O", "2i", 0.1429, 0.5457, 0.8278], ["O", "2i", 0.1967, 0.136, 0.8911], ["O", "2i", 0.4044, 0.3086, 0.1004], ["O", "2i", 0.4197, 0.7226, 0.2022], ["O", "2i", 0.4706, 0.7779, 0.5294]], "relaxed_in": "r²SCAN+U (U = 1 eV on Cr)", "starting_structure": "a calculated one from the Materials Project"}, "values": {"mean_charges_e": {"Zn": 1.48, "Cr": 1.55, "P": 3.89, "O": -1.54}, "charges_of_unlike_sites_e": {"O1": -1.51, "O2": -1.52, "O3": -1.53, "O4": -1.55, "O5": -1.52, "O6": -1.63, "O7": -1.55}, "mean_basin_volumes_Å3": {"Zn": 9.1, "Cr": 11.5, "P": 2.7, "O": 13.7}}, "ground_state": {"method": "r²SCAN+U", "program": "our DFT code", "energy_above_hull_meV_per_atom": 28, "magnetic_order": "ferromagnetic", "kind_of_order_is_decided_in_this_method": false}, "notes_on_the_results": {"notes": ["The remaining notes are on the crystal's structure and ground state.", "The magnetic order is undecided, since the lowest states are too close to rank with confidence.", "The gap depends on the order: in r²SCAN+U and on the same k-points, another state, with opposed spins and no net moment, has a gap that is 0.20 eV wider."]}, "run_times": {"this_property": ["Our DFT code, r²SCAN+U single point with Bader charges (22 atoms, 160 k-points, spin-polarised): 51 s on 16 vCPUs (AMD EPYC)."]}}